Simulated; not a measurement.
{"formula": "BeSiN2", "space_group": "Pna2_1", "property": "point defect", "of": {"defect": "interstitial N"}, "method": {"name": "r²SCAN supercell at one k-point, searched from several starting structures in PBEsol, corrected for its size, and set against HSE06's band edges", "program": "VASP 6.6.1, with our DFT code for the band edges and the permittivity, and pydefect 0.10.1 for the correction", "known_error": "This sort of defect wasn't checked systematically, but donors' levels deeper than 0.1 eV were 0.4 eV from measured ones on average, and anion vacancies' 0.6 eV; formation energies were 0.5 eV off for Schottky and Frenkel pairs, nearly all in halides, and a like calculation of neutral oxygen vacancies was 0.8 eV off."}, "notes": ["Charges from +3 to −3 were calculated, in a supercell of 128 atoms whose images lie 11.0 Å apart. There, at one mean-value k-point, away from Γ, VASP relaxed 24 defect structures with PBEsol, and then, with r²SCAN, the best at each charge that the defect held. A relaxation stops, often at its first step in the second functional, once it is predicted to gain under 4 meV more in the first or 8 meV in the second, and that gain is counted. One that runs out of steps may have up to 50 meV left. The size correction (after Kumagai and Oba) uses a static permittivity of 8.0 to 9.1 by axis.", "N₂ is taken as no richer than at 1000 K and 1 bar, and all else is at 0 K.", "The remaining notes are on the crystal's structure and ground state.", "The gap in r²SCAN is typically 20 to 30% too narrow, by our tests."], "caution": "Some of these results are doubtful; see the notes after them.", "values": {"host_band_gap_eV": 6.5, "stable_charges": [2, 1, 0, -1, -3], "transition_levels": [{"charges": "+2/+1", "above_valence_band_eV": 0.84, "below_conduction_band_eV": 5.66}, {"charges": "+1/0", "above_valence_band_eV": 2.39, "below_conduction_band_eV": 4.11}, {"charges": "0/-1", "above_valence_band_eV": 3.5, "below_conduction_band_eV": 3.0}, {"charges": "-1/-3", "above_valence_band_eV": 5.54, "below_conduction_band_eV": 0.96}], "formation_energy_with_fermi_level_at_valence_band_top_eV": {"+3": 3.63, "+2": 3.61, "+1": 4.45, "0": 6.84, "-1": 10.34, "-2": 16.56, "-3": 21.43}, "formation_energy_with_fermi_level_in_mid_gap_eV": 6.84, "growth_for_these_energies": {"favours_the_defect": "most", "chemical_potentials_from_elements_at_0_K_eV": {"N": -1.03}, "in_equilibrium_with": ["N₂ gas at 1000 K and 1 bar"]}, "opposite_growth": {"chemical_potentials_from_elements_at_0_K_eV": {"N": -2.67}, "in_equilibrium_with": ["elemental Si", "solid Be₃N₂ from the Materials Project"], "adds_to_formation_energy_eV": 1.64}, "unpaired_electrons": {"+2": 1, "+1": 2, "0": 1, "-1": 0, "-3": 0}, "capture_of_a_carrier": {"charge_before": -1, "captures": "hole", "zero_phonon_line_eV": 3.5, "relaxation_energy_eV": 1.98, "mean_phonon_energy_meV": null, "huang_rhys_factor": null, "classical_barrier_to_nonradiative_capture_eV": null, "emission_peak_if_radiative_eV": 1.52, "emission_width_at_300_K_eV": 0.92}}, "structure": {"cell": {"a": 4.971, "b": 5.741, "c": 4.673}, "sites": [["Be", "4a", 0.083, 0.1253, 0], ["Si", "4a", 0.0851, 0.6251, -0.0003], ["N", "4a", 0.0847, 0.1281, 0.3795], ["N", "4a", 0.0791, 0.6221, 0.374]], "relaxed_in": "r²SCAN", "starting_structure": "a measured one from the Crystallography Open Database"}, "ground_state": {"method": "r²SCAN", "program": "our DFT code", "energy_above_hull_meV_per_atom": 0, "magnetic_order": "none"}, "notes_on_the_results": {"notes": ["Aligned by the mean electrostatic potential, HSE06's valence-band top lies 0.68 eV below r²SCAN's, and its conduction-band bottom 0.02 eV above r²SCAN's, whose gap is 5.80 eV with the supercell's settings. Unless it is said below, a deep level stays put while those edges move, so its depth changes by that edge's shift.", "The level (−1/−3) takes more than one electron at once (negative U), and there the charge −2 lies 0.67 eV higher.", "At a charge of −3, it has 2 Be at 1.58 to 1.79 Å and 3 Si at 1.84 to 1.93 Å, and one N atom has moved 0.9 Å away from it. At a charge of −1, it has 1 N at 1.52 Å, 1 Be at 1.58 Å and 2 Si at 1.75 to 1.78 Å, and one N atom has moved 0.8 Å away from it. At a charge of 0, with one unpaired electron and 68% of the atoms' spin on two N, it has 1 N at 1.35 Å. At a charge of +1, with two unpaired electrons and 73% of the atoms' spin on two N, it has 1 N at 1.27 Å. At a charge of +2, with one unpaired electron and 63% of the atoms' spin on one N, it has 1 N at 1.21 Å.", "At a charge of +3 it or the atoms near it can rearrange, but the best such structure that was found misses being stable by 0.02 eV where it comes nearest: it has 2 N at 1.27 to 1.43 Å.", "From its element at 0 K, whatever else that would form, it costs 1.03 eV less.", "At a charge of −1 the defect can capture a hole from the valence-band top, which frees 3.50 eV. The atoms then rearrange, by 12.8 amu^½ Å in mass-weighted distance, and give 1.98 eV to phonons, so the emission peaks at 1.52 eV. Of that relaxation, 0.22 eV is the correction for the cell's size, mostly for the ions' polarisation beyond it. The motion and its forces are only those within the cell. An atom moves by 1.5 Å or more, so that distance is too long if a like site lies nearer. By the forces that set off that motion, the phonons' mean energy is 65 meV, and so the Huang–Rhys factor is 31. That makes the band 0.84 eV wide at half its height in the cold, and 0.92 eV at 300 K. The two states' parabolas cross 0.29 eV up, which is the classical barrier to capture without light. Any error in HSE06's gap passes into these energies. One pair of parabolas doesn't describe so long a move, so the phonons' energy, the Huang–Rhys factor and the barrier can't be trusted. The hole is taken from its band's edge, though by this method it first traps itself in this crystal, by 0.15 eV, which would lower the zero-phonon line by as much. In our tests in GaN, this method's emission peaks were 0.15 to 0.9 eV too low.", "The size correction reaches 2.1 eV, so the energy at a charge of +3 and −3 is less sure. Each charge's spin was chosen in PBEsol, at a k-point that splits degenerate levels, so a higher one may be the true one. Only its likeliest places were calculated, so a lower one may have been missed. Only the nearest neighbours are listed, so longer bonds may be left out. HSE06 often makes so wide a gap too narrow, by a few tenths of an eV or, in the widest, by over 2 eV, so levels may lie further from one edge or both than is given, and one just inside the true gap may be missed. The edges' error also passes into the formation energies of charged states, and of those with a shallow or localised carrier."]}, "run_times": {"this_property": ["Our DFT code, r²SCAN single point (16 atoms, 72 k-points): 4 s on 4 vCPUs (AMD EPYC).", "Our DFT code, HSE06 single point with band energies (16 atoms, 54 k-points, bands at 3 k-points): 18 s on 16 vCPUs (AMD EPYC).", "Our DFT code, r²SCAN single point with band energies (16 atoms, 180 k-points, bands at 4 k-points): 16 s on 4 vCPUs (AMD EPYC).", "Our DFT code, r²SCAN DFPT Γ-point phonons, permittivity and Born charges with their ground state (16 atoms, 72 k-points, further k-points of its own for the field's response): 11 s on 16 vCPUs (AMD EPYC).", "pydefect, finite-size charge corrections, 29 runs: 2 to 3 s each on 4 vCPUs (Intel Xeon), summing to 61 s.", "Its runs, timed or not, include those on the perfect crystal, and any on an element, but not those behind its hull of competing phases."]}}